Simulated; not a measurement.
{"formula": "Ba3ZnON2", "space_group": "P4/mmm", "property": "point defect", "of": {"defect": "O vacancy"}, "method": {"name": "DD-RSH-CAM supercell at one k-point, with the atoms held where r²SCAN left them after a search in PBEsol, and corrected for its size", "program": "VASP 6.6.1, with our DFT code for the band gap and the permittivities, and pydefect 0.10.1 for the correction", "known_error": "Seven anion vacancies' levels were 0.2 eV from measured ones on average."}, "notes": ["Charges from +2 to 0 were calculated, in a supercell of 56 atoms whose images lie 11.6 Å apart. There, at one mean-value k-point, away from Γ, VASP relaxed five defect structures with PBEsol, and then, with r²SCAN, the best at each charge that the defect held. A relaxation stops, often at its first step in the second functional, once it is predicted to gain under 4 meV more in the first or 8 meV in the second, and that gain is counted. One that runs out of steps may have up to 50 meV left. The size correction (after Kumagai and Oba) uses a static permittivity of 53 to 56 by axis.", "In our tests on nine oxides of Zn, Cd or main-group metals, DD-RSH-CAM's gap was always wider than the measured one, by 0.7 eV on average. So this gap may be too wide, and levels may lie nearer one edge or both than is given."], "caution": "Some of these results are doubtful; see the notes after them.", "structure": {"cell": {"a": 4.107, "c": 9.167}, "sites": [["Ba", "1a", 0, 0, 0], ["Ba", "2h", 0.5, 0.5, 0.2818], ["Zn", "1b", 0, 0, 0.5], ["O", "1c", 0.5, 0.5, 0], ["N", "2g", 0, 0, 0.3011]], "relaxed_in": "r²SCAN", "starting_structure": "a calculated one from the Materials Project"}, "values": {"host_band_gap_eV": 1.77, "stable_charges": [2, 1, 0], "further_charges_may_be_stable": true, "transition_levels": [{"charges": "+2/+1", "above_valence_band_eV": 0.37, "below_conduction_band_eV": 1.4}, {"charges": "+1/0", "above_valence_band_eV": 1.5, "below_conduction_band_eV": 0.27}]}, "ground_state": {"method": "r²SCAN", "program": "our DFT code", "energy_above_hull_meV_per_atom": 9, "magnetic_order": "none"}, "notes_on_the_results": {"notes": ["VASP then ran DD-RSH-CAM on three of the defect's structures and on the perfect cell, with the atoms held. Those are the states that were stable in r²SCAN or might become so, and the hybrid hasn't tested any other charge. The valence-band top is the perfect cell's highest level, moved by r²SCAN's step from its k-point to the true top, and the gap of 1.8 eV is DD-RSH-CAM's by our DFT code. DD-RSH-CAM's share of exact exchange falls from 100% at short range to 17% at long range, which is the inverse of the crystal's electronic permittivity, and is half way between at 0.4 Å.", "As the Fermi level rises through the gap, the defect's charge goes from +2 to +1, then 0. (+2/+1) lies 0.37 eV above the valence-band top and 1.40 eV below the conduction-band bottom. (+1/0) lies 1.50 eV above the valence-band top and 0.27 eV below the conduction-band bottom. No negative state was found to be stable in the gap.", "Counting from the valence-band top, the study from r²SCAN's energies, in HSE06's gap of 1.3 eV, has (+2/+1) at 0.10 eV; (+1/0) at 1.29 eV. That puts (+2/+1) 1.19 eV and (+1/0) 0.00 eV below HSE06's conduction-band bottom. Not all of that study's levels are settled.", "At a charge of +2, its 6 nearest Ba (at first 2.58 to 2.90 Å away) move about 0.2 Å outwards. At a charge of +1, with one unpaired electron and 79% of the atoms' spin on six Ba, its 6 nearest Ba (at first 2.58 to 2.90 Å away) move about 0.1 Å outwards. At a charge of 0, its 6 nearest Ba (at first 2.58 to 2.90 Å away) move about 0.1 Å outwards.", "No run was made at a negative charge, since the search stops where PBEsol shows no level of the defect's own for more electrons, so such a state isn't ruled out.", "The study in r²SCAN has these doubts, which the hybrid hasn't tested. With the Fermi level at the conduction-band bottom, N on O's site and a distant vacancy of N together cost 0.6 eV less, so there this vacancy may turn into such a pair.", "The remaining notes are on the crystal's structure and ground state.", "At its size, the gap in r²SCAN is typically 20 to 40% too narrow, by our tests, and can be under half the real one."]}, "run_times": {"this_property": ["Our DFT code, r²SCAN DFPT permittivity and Born charges with their ground state (7 atoms, 256 k-points, further k-points of its own for the field's response): 26 s on 16 vCPUs (AMD EPYC).", "Our DFT code, RPA@r²SCAN dielectric matrix at one q-point with its ground state (7 atoms, 4 k-points, 645 empty bands, 150 eV screening cutoff): 11 s on 16 vCPUs (Intel Xeon).", "Our DFT code, DD-RSH-CAM single point (7 atoms, 147 k-points): 44 s on 16 vCPUs (Intel Xeon).", "Our DFT code, DD-RSH-CAM's screened stand-in single point with band energies (7 atoms, 147 k-points, bands at 2 k-points): 76 s on 16 vCPUs (Intel Xeon).", "Our DFT code, r²SCAN single point (7 atoms, 64 k-points): 7 s on 4 vCPUs (Intel Xeon).", "Our DFT code, HSE06 single point with band energies (7 atoms, 147 k-points, bands at 2 k-points): 57 s on 16 vCPUs (Intel Xeon).", "Our DFT code, r²SCAN single point with band energies (7 atoms, 128 k-points, bands at 4 k-points): 9 s on 4 vCPUs (Intel Xeon).", "Our DFT code, r²SCAN DFPT Γ-point phonons, permittivity and Born charges with their ground state (7 atoms, 256 k-points, further k-points of its own for the field's response): 50 s on 16 vCPUs (AMD EPYC).", "Our DFT code, r²SCAN DFPT Γ-point phonons with their ground state (7 atoms, 968 k-points): 51 s on 16 vCPUs (AMD EPYC).", "pydefect, finite-size charge corrections, 7 runs: 2 to 3 s each on 4 vCPUs, summing to 15 s.", "Its runs, timed or not, include those on the perfect crystal, and the semilocal search for the defect's structures."]}}